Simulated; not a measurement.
{"formula": "CaMg3Br8", "space_group": "R-3m", "property": "electric field gradients and quadrupole couplings", "method": {"name": "r²SCAN+rVV10", "program": "dft", "known_error": "In our tests on 74 crystals, 83 quadrupole couplings of various elements lay typically 10% from the measured ones, and within 25% four times in five, though small ones can be far off."}, "notes": ["The gradients are for atoms at rest. Vzz is the tensor's principal value of largest size. A coupling is the size of eQVzz/h, for the isotope's tabulated quadrupole moment Q (Stone, IAEA, INDC(NDS)-0833, 2021). A site's number counts its element's sites in the structure's order.", "The remaining notes are on the crystal's structure and ground state.", "The gap of a halide in r²SCAN+rVV10 is typically 25 to 35% too narrow, by our tests."], "caution": "Some of these results are doubtful; see the notes after them.", "values": {"sites": {"Ca": {"Vzz_1e21_V_per_m2": 0.73, "asymmetry": 0.0, "isotope": "43Ca", "quadrupole_coupling_size_MHz": 0.716, "highest_NQR_line_MHz": 0.154}, "Mg": {"Vzz_1e21_V_per_m2": 0.28, "asymmetry": 0.82, "isotope": "25Mg", "quadrupole_coupling_size_MHz": 1.35, "highest_NQR_line_MHz": 0.368}, "Br1": {"Vzz_1e21_V_per_m2": -5.9, "asymmetry": 0.0, "Vzz_axis": "along c", "isotope": "79Br", "quadrupole_coupling_size_MHz": 44.1, "highest_NQR_line_MHz": 22.0}, "Br2": {"Vzz_1e21_V_per_m2": 6.43, "asymmetry": 0.99, "isotope": "79Br", "quadrupole_coupling_size_MHz": 48.0, "highest_NQR_line_MHz": 27.6}}}, "structure": {"cell": {"a": 7.862, "c": 18.855}, "sites": [["Ca", "3a", 0, 0, 0], ["Mg", "9e", 0.5, 0, 0], ["Br", "6c", 0, 0, 0.2542], ["Br", "18h", 0.1575, 0.8425, 0.5859]], "relaxed_in": "r²SCAN+rVV10", "starting_structure": "a calculated one from the Alexandria database"}, "ground_state": {"method": "r²SCAN+rVV10", "program": "dft", "energy_above_hull_meV_per_atom": 16, "magnetic_order": "none"}, "notes_on_the_results": {"notes": ["By Löwdin's projections, Br1's p orbital along the axis of Vzz holds 1.92 electrons, and the two across it 1.89 each on average; Br2's p orbital along the axis of Vzz holds 1.86 electrons, and the two across it 1.88 each on average. These counts move charge from anions to cations, so they compare only between sites with like neighbours, and to about 0.03 electron. In our tests an imbalance of under 0.2 electron followed the gradient poorly.", "Where the asymmetry is near 1, Vzz's sign and axis say little.", "The remaining notes are on the crystal's structure and ground state.", "The crystal's relaxation began in space group C2/m with 12 atoms in the primitive cell, and ended within 0.03 Å of the higher symmetry of space group R-3m."]}, "run_times": {"this_property": ["r²SCAN+rVV10 single point with electric field gradients (12 atoms, 5×5×5 k-mesh): 15 s on 4 vCPUs (Intel Xeon).", "r²SCAN+rVV10 single point (12 atoms, 5×5×5 k-mesh): 23 s on 4 vCPUs (AMD EPYC).", "Together these used 2.5 vCPU-minutes."]}}